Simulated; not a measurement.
{"material": "Ni(111) on ZrO₂(001) (tetragonal zirconia structure)", "family": "metal films on oxides and halides", "design": {"metal": "Ni(111)", "substrate": "t-ZrO2(001)"}, "interface": "Ni(111) on ZrO₂(001) (tetragonal zirconia structure)", "metal_structure": "fcc", "model": "A clean film on a clean face, at 0 K. It is strained to a common cell with at least six of its atoms to a layer, and never to a smaller one or a multiple of that, even where the two lattices match, so it usually meets the face at many different sites. The work of adhesion is the work to part them, or twice the metal's surface energy if that is less. The contact angle follows from it by the Young–Dupré equation.", "method": "r²SCAN+rVV10 with PAW at 450 eV, in the DFT code. The learned potential PET-MAD searched for the face's reconstruction and the film's placing, and DFT relaxed the lowest that it found, with the ceramic's lower half held and the film's outer layers rigid. There is no dipole correction. Each material's crystal and surface energy, and an insulator's band edges, were calculated once beforehand, and aren't among this design's timed runs.", "check_against_measurements": {"summary": "The work of adhesion was compared with published wetting, mostly read at second hand (Harding 1970, Ogino 1973, Li 1992, Gladkikh 2015, and others). Nearly all is of liquid drops, whose works were divided by 0.78, the median ratio of the liquids' measured tensions to the calculated surface energies. On 46 pairs, changes were 0.73 J/m² off, against 0.84 for predicting none, but changes of substrate alone were no better than predicting none, and Fe, Co and Ni on silica came out about 1 J/m² too low. So the least change is supported only for a change of metal. A single contact angle, fitted to all pairs, does better, at 0.60. Pairs that reacted in the laboratory were left out, though some are allowed here, such as Ti on MgO. The angle was not scored, and the height and the barrier are unchecked. Three pairs that were found later, on Y₂O₃ and BaTiO₃, were missed by 0.4 to 0.6 J/m², and leave those figures nearly as they are. Only 16 of the listed crystals were compared, so the rest are unchecked, as are films of Sb, Bi and compounds.", "properties": {"work of adhesion": {"bar": "missed, with an error in a change of 0.73 J/m² where at most 0.45 was allowed, and 73% of signs right where 80% were needed", "least_change_taken_as_resolved": "0.8 J/m²"}}, "failed": {"a work of adhesion's change between two substrates": "an error in a change of 0.68 J/m², against a bar of 0.45 and 0.60 for predicting no change"}}, "warnings": ["The pair was screened for reactions by a potential with no spin, which can miss this metal's."], "work_of_adhesion_J_per_m2": 1.44, "work_to_part_J_per_m2": 1.44, "work_to_part_before_sides_relax_J_per_m2": 1.82, "work_to_part_by_PET_MAD_J_per_m2": 1.19, "given_back_as_sides_relax_J_per_m2": {"film": 0.09, "ceramic": 0.29}, "contact_angle_degrees": 115, "metal_surface_energy_J_per_m2": 2.47, "ceramic_surface_energy_mean_of_both_faces_J_per_m2": 1.67, "first_layer_above_highest_ceramic_atom_angstrom": 1.68, "first_layer_to_nearest_ceramic_atom": {"Ni–O": {"least_angstrom": 1.88, "mean_angstrom": 2.25, "film_atoms": 15, "film_atoms_near_the_least": 10, "near_means_within_angstrom": 0.35}, "Ni–Zr": {"least_angstrom": 2.74, "mean_angstrom": 2.98, "film_atoms": 15, "film_atoms_near_the_least": 9, "near_means_within_angstrom": 0.35}}, "in_the_top_angstrom_of_a_cell_of_the_bare_face": "1 O and 1 Zr", "area_angstrom2": 77.5, "film_principal_strains": [0.0157, -0.0226], "angle_as_laid_between_film_shortest_in_plane_bond_and_face_shortest_repeat_degrees": 0.0, "k_mesh": [4, 3, 1], "electron_barrier_with_HSE06_edges_eV": 1.4, "ceramic_HSE06_gap_on_its_mesh_eV": 5.71, "barrier_range_over_the_middle_atoms_eV": 0.2, "barrier_definition": "The bulk's HSE06 conduction edge, lined up on the electrostatic potential at the slab's middle atoms, less the slab's r²SCAN+rVV10 Fermi level. The range is the span of those atoms' line-ups. That span is between single sites of a thin, relaxed slab, and isn't the mean's error. In 173 test designs the innermost atoms alone moved the mean by at most about 0.25 eV.", "bulk_HSE06_and_r2SCAN_edges_seconds_on_16_CPUs": 43, "structure_relaxed_by_PET_MAD": {"cell_angstrom": [[-7.187, 0.0, 0.0], [-3.593, -10.78, 0.0], [0.0, 0.0, 28.47]], "elements": ["O", "O", "O", "O", "O", "O", "Zr", "Zr", "Zr", "Zr", "Zr", "Zr", "O", "O", "O", "O", "O", "O", "O", "O", "O", "O", "O", "O", "Zr", "Zr", "Zr", "Zr", "Zr", "Zr", "O", "O", "O", "O", "O", "O", "O", "O", "O", "O", "O", "O", "Zr", "Zr", "Zr", "Zr", "Zr", "Zr", "O", "O", "O", "O", "O", "O", "O", "O", "O", "O", "O", "O", "Zr", "Zr", "Zr", "Zr", "Zr", "Zr", "O", "O", "O", "O", "O", "O", "Ni", "Ni", "Ni", "Ni", "Ni", "Ni", "Ni", "Ni", "Ni", "Ni", "Ni", "Ni", "Ni", "Ni", "Ni", "Ni", "Ni", "Ni", "Ni", "Ni", "Ni", "Ni", "Ni", "Ni", "Ni", "Ni", "Ni", "Ni", "Ni", "Ni", "Ni", "Ni", "Ni", "Ni", "Ni", "Ni", "Ni", "Ni", "Ni", "Ni", "Ni", "Ni", "Ni", "Ni", "Ni", "Ni", "Ni", "Ni", "Ni", "Ni", "Ni", "Ni", "Ni", "Ni", "Ni", "Ni", "Ni", "Ni", "Ni", "Ni"], "positions_angstrom": [[-5.426, -7.189, 5.5], [-5.426, -3.595, 5.5], [-9.019, -7.189, 5.5], [-1.832, -3.595, 5.5], [-1.832, -0.002, 5.5], [-5.426, -0.002, 5.5], [-7.224, -7.189, 6.444], [-7.224, -3.595, 6.444], [-3.631, -7.189, 6.444], [-3.631, -3.595, 6.444], [-3.631, -0.002, 6.444], [-0.037, -0.002, 6.444], [-7.218, -5.392, 7.387], [-7.218, -1.798, 7.387], [-3.624, -5.392, 7.387], [-3.624, -1.798, 7.387], [-7.218, -8.985, 7.387], [-3.624, -8.985, 7.387], [-5.412, -7.188, 8.101], [-5.412, -3.595, 8.101], [-9.006, -7.188, 8.101], [-1.818, -3.595, 8.101], [-1.818, -0.001, 8.101], [-5.412, -0.001, 8.101], [-5.389, -5.391, 9.085], [-5.389, -1.798, 9.085], [-8.983, -5.391, 9.085], [-1.796, -1.798, 9.085], [-5.389, -8.985, 9.085], [-8.983, -8.985, 9.085], [-7.187, -5.39, 10.118], [-7.187, -1.797, 10.118], [-3.594, -5.39, 10.118], [-3.594, -1.797, 10.118], [-7.187, -8.984, 10.118], [-3.594, -8.984, 10.118], [-5.392, -7.201, 10.745], [-5.392, -3.581, 10.745], [-8.984, -7.197, 10.732], [-1.798, -3.583, 10.729], [-1.796, -0.002, 10.77], [-5.39, 0.0, 10.774], [-7.186, -7.204, 11.713], [-7.186, -3.582, 11.712], [-3.587, -7.204, 11.71], [-3.588, -3.582, 11.711], [-3.588, -0.003, 11.731], [-7.183, -0.002, 11.732], [-7.217, -5.394, 12.693], [-7.235, -1.781, 12.77], [-3.645, -5.394, 12.694], [-3.626, -1.781, 12.771], [-7.238, -9.007, 12.769], [-3.623, -9.005, 12.769], [-5.44, -7.2, 13.406], [-5.439, -3.581, 13.407], [-9.028, -7.194, 13.353], [-1.842, -3.59, 13.342], [-1.844, 0.01, 13.463], [-5.442, -0.016, 13.48], [-5.416, -5.39, 14.319], [-5.421, -1.811, 14.408], [-1.822, -5.39, 14.252], [-1.829, -1.811, 14.341], [-5.422, -8.975, 14.398], [-9.016, -8.972, 14.354], [-7.245, -5.328, 15.216], [-7.249, -2.181, 15.347], [-3.591, -5.326, 15.215], [-3.596, -2.181, 15.346], [-7.232, -8.582, 15.337], [-3.612, -8.584, 15.338], [-13.796, -3.168, 16.943], [-9.01, -3.243, 17.097], [-14.971, -5.364, 16.975], [-11.41, -3.17, 16.943], [-10.233, -5.363, 16.974], [-9.011, -7.497, 17.098], [-12.602, -5.387, 17.066], [-11.402, -7.548, 16.939], [-10.217, -9.656, 16.864], [-13.806, -7.549, 16.939], [-12.605, -9.753, 17.037], [-7.794, -1.049, 16.862], [-14.992, -9.658, 16.865], [-10.23, -1.05, 16.861], [-12.606, -0.987, 17.047], [-13.804, -1.803, 18.992], [-9.011, -1.788, 18.973], [-7.798, -3.97, 19.002], [-11.406, -1.802, 18.992], [-10.224, -3.97, 19.001], [-9.01, -6.08, 18.977], [-12.604, -3.934, 18.939], [-11.404, -6.158, 18.982], [-10.215, -8.288, 19.003], [-13.802, -6.159, 18.981], [-12.604, -8.294, 18.976], [-11.39, -10.465, 18.95], [-14.993, -8.288, 19.003], [-13.82, -10.466, 18.95], [-16.198, -10.381, 18.942], [-6.613, -0.414, 20.969], [-9.009, -0.414, 20.969], [-7.811, -2.57, 20.969], [-11.404, -0.414, 20.969], [-10.207, -2.57, 20.969], [-9.009, -4.726, 20.969], [-12.602, -2.57, 20.969], [-11.404, -4.726, 20.969], [-10.207, -6.882, 20.969], [-13.8, -4.726, 20.969], [-12.602, -6.882, 20.969], [-11.404, -9.038, 20.969], [-14.998, -6.882, 20.969], [-13.8, -9.038, 20.969], [-16.196, -9.038, 20.969], [-13.8, -3.289, 22.97], [-9.009, -3.289, 22.97], [-14.998, -5.445, 22.97], [-11.404, -3.289, 22.97], [-10.207, -5.445, 22.97], [-9.009, -7.601, 22.97], [-12.602, -5.445, 22.97], [-11.404, -7.601, 22.97], [-10.207, -9.757, 22.97], [-13.8, -7.601, 22.97], [-12.602, -9.757, 22.97], [-7.811, -1.133, 22.97], [-14.998, -9.757, 22.97], [-10.207, -1.133, 22.97], [-12.602, -1.133, 22.97]]}, "structure_relaxed_by_DFT": {"cell_angstrom": [[-7.187, 0.0, 0.0], [-3.593, -10.78, 0.0], [0.0, 0.0, 28.47]], "elements": ["O", "O", "O", "O", "O", "O", "Zr", "Zr", "Zr", "Zr", "Zr", "Zr", "O", "O", "O", "O", "O", "O", "O", "O", "O", "O", "O", "O", "Zr", "Zr", "Zr", "Zr", "Zr", "Zr", "O", "O", "O", "O", "O", "O", "O", "O", "O", "O", "O", "O", "Zr", "Zr", "Zr", "Zr", "Zr", "Zr", "O", "O", "O", "O", "O", "O", "O", "O", "O", "O", "O", "O", "Zr", "Zr", "Zr", "Zr", "Zr", "Zr", "O", "O", "O", "O", "O", "O", "Ni", "Ni", "Ni", "Ni", "Ni", "Ni", "Ni", "Ni", "Ni", "Ni", "Ni", "Ni", "Ni", "Ni", "Ni", "Ni", "Ni", "Ni", "Ni", "Ni", "Ni", "Ni", "Ni", "Ni", "Ni", "Ni", "Ni", "Ni", "Ni", "Ni", "Ni", "Ni", "Ni", "Ni", "Ni", "Ni", "Ni", "Ni", "Ni", "Ni", "Ni", "Ni", "Ni", "Ni", "Ni", "Ni", "Ni", "Ni", "Ni", "Ni", "Ni", "Ni", "Ni", "Ni", "Ni", "Ni", "Ni", "Ni", "Ni", "Ni"], "positions_angstrom": [[-5.426, -7.189, 5.5], [-5.426, -3.595, 5.5], [-9.019, -7.189, 5.5], [-1.832, -3.595, 5.5], [-1.832, -0.002, 5.5], [-5.426, -0.002, 5.5], [-7.224, -7.189, 6.444], [-7.224, -3.595, 6.444], [-3.631, -7.189, 6.444], [-3.631, -3.595, 6.444], [-3.631, -0.002, 6.444], [-0.037, -0.002, 6.444], [-7.218, -5.392, 7.387], [-7.218, -1.798, 7.387], [-3.624, -5.392, 7.387], [-3.624, -1.798, 7.387], [-7.218, -8.985, 7.387], [-3.624, -8.985, 7.387], [-5.412, -7.188, 8.101], [-5.412, -3.595, 8.101], [-9.006, -7.188, 8.101], [-1.818, -3.595, 8.101], [-1.818, -0.001, 8.101], [-5.412, -0.001, 8.101], [-5.389, -5.391, 9.085], [-5.389, -1.798, 9.085], [-8.983, -5.391, 9.085], [-1.796, -1.798, 9.085], [-5.389, -8.985, 9.085], [-8.983, -8.985, 9.085], [-7.187, -5.39, 10.118], [-7.187, -1.797, 10.118], [-3.594, -5.39, 10.118], [-3.594, -1.797, 10.118], [-7.187, -8.984, 10.118], [-3.594, -8.984, 10.118], [-5.391, -7.203, 10.716], [-5.391, -3.577, 10.716], [-8.984, -7.197, 10.701], [-1.797, -3.582, 10.698], [-1.796, 0.002, 10.742], [-5.39, 0.001, 10.746], [-7.186, -7.199, 11.72], [-7.187, -3.573, 11.72], [-3.59, -7.198, 11.718], [-3.589, -3.573, 11.718], [-3.589, 0.006, 11.736], [-7.184, 0.006, 11.737], [-7.188, -5.387, 12.666], [-7.229, -1.769, 12.744], [-3.634, -5.387, 12.666], [-3.594, -1.77, 12.744], [-7.23, -9.001, 12.745], [-3.594, -9.0, 12.744], [-5.418, -7.194, 13.382], [-5.418, -3.571, 13.382], [-9.009, -7.18, 13.314], [-1.822, -3.591, 13.304], [-1.826, 0.027, 13.45], [-5.42, -0.015, 13.466], [-5.406, -5.382, 14.31], [-5.41, -1.809, 14.42], [-1.812, -5.385, 14.235], [-1.816, -1.804, 14.307], [-5.409, -8.962, 14.408], [-9.002, -8.964, 14.326], [-7.243, -5.341, 15.18], [-7.257, -2.223, 15.292], [-3.571, -5.339, 15.179], [-3.565, -2.224, 15.292], [-7.237, -8.542, 15.288], [-3.583, -8.538, 15.287], [-13.786, -3.19, 16.939], [-9.007, -3.248, 17.1], [-14.977, -5.377, 16.981], [-11.414, -3.19, 16.938], [-10.224, -5.377, 16.982], [-9.006, -7.493, 17.105], [-12.6, -5.383, 17.085], [-11.4, -7.555, 16.938], [-10.205, -9.673, 16.878], [-13.8, -7.555, 16.939], [-12.6, -9.765, 17.047], [-7.796, -1.063, 16.871], [-14.996, -9.673, 16.879], [-10.218, -1.062, 16.872], [-12.6, -0.993, 17.04], [-13.797, -1.809, 18.991], [-9.007, -1.804, 18.982], [-7.803, -3.972, 19.006], [-11.405, -1.809, 18.99], [-10.211, -3.972, 19.006], [-9.007, -6.109, 18.99], [-12.599, -3.944, 18.951], [-11.406, -6.155, 18.991], [-10.208, -8.289, 19.005], [-13.796, -6.155, 18.992], [-12.601, -8.299, 18.977], [-11.392, -10.466, 18.966], [-14.994, -8.289, 19.006], [-13.81, -10.466, 18.966], [-16.194, -10.398, 18.946], [-6.611, -0.409, 20.989], [-9.006, -0.409, 20.989], [-7.809, -2.565, 20.989], [-11.402, -0.409, 20.989], [-10.204, -2.565, 20.989], [-9.006, -4.721, 20.989], [-12.6, -2.565, 20.989], [-11.402, -4.721, 20.989], [-10.204, -6.877, 20.989], [-13.798, -4.721, 20.989], [-12.6, -6.877, 20.989], [-11.402, -9.033, 20.989], [-14.996, -6.877, 20.989], [-13.798, -9.033, 20.989], [-16.193, -9.033, 20.989], [-13.798, -3.284, 22.99], [-9.006, -3.284, 22.99], [-14.996, -5.44, 22.99], [-11.402, -3.284, 22.99], [-10.204, -5.44, 22.99], [-9.006, -7.596, 22.99], [-12.6, -5.44, 22.99], [-11.402, -7.596, 22.99], [-10.204, -9.752, 22.99], [-13.798, -7.596, 22.99], [-12.6, -9.752, 22.99], [-7.809, -1.127, 22.99], [-14.996, -9.752, 22.99], [-10.204, -1.127, 22.99], [-12.6, -1.127, 22.99]]}, "run_times": ["search of a film's placings with PET-MAD (132 atoms): 82 s on 16 vCPUs (Intel Xeon).", "r²SCAN+rVV10 relaxation of a slab (132 atoms): 524 s on 60 vCPUs (AMD EPYC).", "r²SCAN+rVV10 relaxation of a slab, 4 runs (60 to 72 atoms): 46 to 357 s each on 16 vCPUs (AMD EPYC).", "r²SCAN+rVV10 levels of a slab (132 atoms): 184 s on 60 vCPUs (AMD EPYC)."]}